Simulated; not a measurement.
{"formula": "Sr2BiH", "space_group": "P4/nmm", "property": "Bader charges", "method": {"name": "r²SCAN+rVV10, with Bader's analysis of the density", "program": "our DFT code", "known_error": "In our tests on over 100 crystals, our DFT code's and VASP's mean charges of an element differed by 0.01 e in the median, and by about 0.3 e at most, in perchlorates, where our DFT code's match a calculation with all the electrons."}, "notes": ["Sites are numbered by element in the order of the structure's list, and are given only where an element's atoms differ by 0.05 e or more.", "A Bader charge is not an oxidation state: in a salt it's usually smaller, and in an alloy it also counts how the atoms share the space.", "Our own script averages the atoms' charges, and gives any maximum of the density on a bond between two like atoms of a non-metal or metalloid to those atoms.", "The values leave out spin–orbit coupling.", "The remaining notes are on the crystal's structure and ground state.", "Without spin–orbit coupling, the gap in r²SCAN+rVV10 of a compound of Pb, Bi or Po can be far wider than the real one, as it is in PbTe and Bi₂Te₃.", "With spin–orbit coupling a gap in r²SCAN+rVV10 is usually too narrow, so it needn't be nearer the real one than the gap without."], "structure": {"origin_choice": 2, "cell": {"a": 4.901, "c": 9.252}, "sites": [["Sr", "2a", 0.75, 0.25, 0], ["Sr", "2c", 0.25, 0.25, 0.3528], ["Bi", "2c", 0.25, 0.25, 0.7233], ["H", "2c", 0.25, 0.25, 0.0848]], "relaxed_in": "r²SCAN+rVV10", "starting_structure": "a calculated one, made by putting other elements into a structure from the Materials Project or the Crystallography Open Database and relaxing it with the learned potential PET-OMat"}, "values": {"mean_charges_e": {"Sr": 1.38, "Bi": -1.97, "H": -0.79}, "charges_of_unlike_sites_e": {"Sr1": 1.35, "Sr2": 1.41}, "mean_basin_volumes_Å3": {"Sr": 20.9, "Bi": 57.8, "H": 11.5}}, "ground_state": {"method": "r²SCAN+rVV10", "program": "our DFT code", "energy_above_hull_meV_per_atom": 0, "magnetic_order": "none"}, "run_times": {"this_property": ["Our DFT code, r²SCAN+rVV10 single point with Bader charges (8 atoms, 192 k-points): 16 s on 4 vCPUs (Intel Xeon)."]}}